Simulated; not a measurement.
{"formula": "Na3Dy2HoS6", "space_group": "C2/m", "property": "effective masses", "method": {"name": "r²SCAN without spin–orbit coupling or phonons, as the bare bands' conductivity masses, averaged over each edge's carriers at 300 K", "program": "Our DFT code and BoltzTraP2 26.3.1", "known_error": "We have no test with 4f electrons in the core, and in our tests against HSE06 with spin–orbit coupling, r²SCAN's mean masses were 8% off for the electrons of 12 semiconductors and 13% off for the holes of nine, which were mostly too light."}, "notes": ["A carrier's mass is the harmonic mean over directions.", "The distance to the next band is the least at one k-point, among the states within 0.1 eV of the edge.", "Real 4f levels, which are left out, can lie within the gap, and then take the place of a band edge.", "Coordinates of k are in the reciprocal axes of the conventional cell.", "The remaining notes are on the crystal's structure and ground state.", "Dy and Ho are calculated as trivalent, with their 4f electrons held in the core, so those moments and levels are left out. Their PAW files are pslibrary's, regenerated with an added f projector that was set by agreement with VASP.", "The gap in r²SCAN is usually too narrow, but the 4f levels that are left out, above all Pr's and Tb's, can really lie inside a wide gap, and make the real one narrower still."], "values": {"electron_mass_mₑ": 0.54, "electron_masses_by_direction_mₑ": {"along b": 0.48, "along a": 0.48, "normal to the ab plane": 0.72}, "electron_density_of_states_mass_mₑ": 1.4, "effective_density_of_conduction_states_at_300_K_per_cm3": 4.1e+19, "conduction_bottom_at": "zone-boundary point k = (0.5, 0.5, −0.5)", "distance_to_the_next_conduction_band_eV": 0.42, "hole_mass_mₑ": 1.0, "hole_masses_by_direction_mₑ": {"along a": 0.78, "along b": 0.78, "normal to the ab plane": 2.7}, "hole_density_of_states_mass_mₑ": 2.0, "effective_density_of_valence_states_at_300_K_per_cm3": 7e+19, "valence_top_at": "Γ", "distance_to_the_next_valence_band_eV": 0.0}, "structure": {"cell": {"a": 6.863, "b": 11.888, "c": 7, "beta": 109.08}, "sites": [["Na", "2a", 0, 0, 0], ["Na", "4g", 0, 0.3333, 0], ["Dy", "4h", 0, 0.1666, 0.5], ["Ho", "2d", 0, 0.5, 0.5], ["S", "4i", 0.2438, 0, 0.7278], ["S", "8j", 0.2421, 0.3339, 0.7279]], "relaxed_in": "r²SCAN", "starting_structure": "a calculated one from the Alexandria database"}, "ground_state": {"method": "r²SCAN", "program": "our DFT code", "energy_above_hull_meV_per_atom": 0, "magnetic_order_without_4f_moments": "none"}, "notes_on_the_results": {"notes": ["Two bands meet at the valence top, to within 5 meV."]}, "run_times": {"this_property": ["Our DFT code, r²SCAN single point with band energies, 6 runs (12 atoms, 36 k-points): from 5 s (bands at 299 k-points) to 19 s (bands at 320 k-points) on 16 vCPUs, summing to 66 s.", "BoltzTraP2, band interpolation and Boltzmann transport (12 atoms, 6 bands, 696 irreducible k-points): 22 s on 4 vCPUs (Intel Xeon).", "Together these used 19 vCPU-minutes."]}}